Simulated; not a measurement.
{"formula": "La2CuAu", "space_group": "Amm2", "property": "relaxed structure and formation energy", "method": {"name": "r²SCAN", "program": "our DFT code", "known_error": "On alloys and other crystals with few anions or none in our tests, it missed measured formation enthalpies by 0.05 eV per atom and volumes by 1.5% on average. Its competing phases and elements may have used any of our builds. Put on one zero, their energies agreed within 0.13 meV per atom in nine of ten, but about one magnetic run in fifty ended in another state."}, "notes": ["The values with spin–orbit coupling rest on a further run, with no atom moved. All the others leave it out. In our tests on six compounds, our DFT code and VASP differed by 0.01 eV per atom on average in the coupling's effect on the formation energy.", "The hull is built from a list of measured and predicted phases of these elements, in the same method. Most of those were relaxed by a learned potential and then loosely by DFT, which in a few left the potential's cell as it was.", "In our tests the cohesive energies of 22 transition metals missed by 0.4 eV per atom on average, and a compound carries its elements' errors in proportion.", "The states at the Fermi level are averaged over about 0.1 eV.", "A label such as La1 counts that element's sites, in the structure's order.", "The formation energy is relative to double hcp La, fcc Cu and fcc Au."], "structure": {"cell": {"a": 4.703, "b": 3.971, "c": 11.388}, "sites": [["La", "2a", 0, 0, 0], ["La", "2b", 0.5, 0, 0.2714], ["Cu", "2a", 0, 0, 0.7121], ["Au", "2b", 0.5, 0, 0.5591]], "relaxed_in": "r²SCAN", "before_relaxation": {"source": "a calculated one from the Alexandria database", "space_group": "Pm", "cell": {"a": 4, "b": 4.718, "c": 5.969, "beta": 107.59}, "sites": [["La", "1a", 0, 0, 0], ["La", "1b", 0.256, 0.5, 0.5501], ["Cu", "1a", 0.7015, 0, 0.428], ["Au", "1b", 0.5571, 0.5, 0.124]]}}, "values": {"formation_energy_eV_per_atom": -0.515, "energy_above_hull_meV_per_atom": 19, "cohesive_energy_eV_per_atom": 4.31, "band_gap_eV": 0.0, "states_at_fermi_level_per_eV_per_atom": 0.63, "unenhanced_sommerfeld_coefficient_mJ_per_K2_per_mol_of_atoms": 1.5, "density_g_per_cm3": 8.41, "volume_Å3_per_atom": 26.59, "magnetic_order": "none", "formation_energy_with_spin_orbit_eV_per_atom": -0.535, "band_gap_with_spin_orbit_eV": 0.0, "states_at_fermi_level_with_spin_orbit_per_eV_per_atom": 0.64, "dimensions_of_bonding": 3, "is_polar": true, "nearest_neighbours_Å": {"Cu–Au": 2.93, "La–Au": 3.13, "La–Cu": 3.13}, "neighbours": {"La1": "3 Cu (2 at 3.13 and 1 at 3.28 Å), 4 Au at 3.15 Å and 8 La (2 at 3.88, 2 at 3.97 and 4 at 4.03 Å)", "La2": "3 Au (2 at 3.13 and 1 at 3.28 Å), 4 Cu at 3.15 Å and 8 La (2 at 3.88, 2 at 3.97 and 4 at 4.03 Å)", "Cu": "2 Au at 2.93 Å and 7 La (2 at 3.13, 4 at 3.15 and 1 at 3.28 Å)", "Au": "2 Cu at 2.93 Å and 7 La (2 at 3.13, 4 at 3.15 and 1 at 3.28 Å)"}, "shortest_distances_of_other_pairs_Å": {"Cu–Cu": 3.97, "Au–Au": 3.97}, "lowest_mixture_of_other_formulas": [{"formula": "La2Au", "space_group": "Pnma", "share_of_atoms": 0.375, "formation_energy_eV_per_atom": -0.632, "structure_is_from": "the Materials Project"}, {"formula": "LaCu2", "space_group": "P6/mmm", "share_of_atoms": 0.375, "formation_energy_eV_per_atom": -0.195, "structure_is_from": "the Materials Project"}, {"formula": "LaAu", "space_group": "Cmcm", "share_of_atoms": 0.25, "formation_energy_eV_per_atom": -0.9, "structure_is_from": "the Materials Project"}], "energy_above_that_mixture_meV_per_atom": 19}, "notes_on_the_results": {"notes": ["DFT reaches this structure both by itself and after a learned potential has taken the relaxation's first steps. No distortion of lower symmetry was looked for, except any that an order of spins or orbitals brings, so the crystal may be unstable against one.", "The crystal's relaxation began in space group Pm with 4 atoms in the primitive cell, and ended within 0.03 Å of the higher symmetry of space group Amm2.", "Another structure of this formula, one from OQMD in space group Pmn2_1, lies 7 meV per atom below the crystal. That structure has a formation energy of −0.523 eV per atom and 26.4 Å³ per atom, and is listed with 8 atoms in its primitive cell. On its own mesh of k-points, that structure's gap is zero in r²SCAN.", "No lower state came from starting with parallel or opposed spins."]}, "run_times": {"relaxation_and_ground_state": ["The learned potential PET-MAD, first guess at the structure, which DFT may not use (4 atoms): 15 s on 4 vCPUs (Intel Xeon).", "Our DFT code, r²SCAN single point, 13 runs: from 15 s (4 atoms, 300 k-points, light settings) to 2.1 min (8 atoms, 160 k-points, spin-polarised, light settings) on 4 vCPUs (Intel Xeon), summing to 11 min.", "Our DFT code, r²SCAN relaxation, 3 runs (4 atoms): from 20 s (150 k-points, 5 steps) to 58 s (350 k-points, 8 steps) on 4 vCPUs (Intel Xeon), summing to 2.2 min.", "Our DFT code, r²SCAN relaxation (4 atoms, 1,920 k-points, 7 steps): 56 s on 16 vCPUs (AMD EPYC).", "Our DFT code, r²SCAN single point with band energies (4 atoms, 420 k-points, bands at 540 k-points): 21 s on 16 vCPUs (Intel Xeon).", "Our DFT code, r²SCAN single point with density of states (4 atoms, 1,296 k-points): 20 s on 16 vCPUs (Intel Xeon).", "Our DFT code, r²SCAN+SOC single point with density of states (4 atoms, 1,296 k-points): 67 s on 16 vCPUs (Intel Xeon).", "Together these used 99 vCPU-minutes."]}}